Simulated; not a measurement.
{"property": "XPS core-level shifts at a defect", "host": "hexagonal La₂O₃", "formula": "La2O3", "space_group": "P-3m1", "defect": "Bi on a site of La", "symbol": "Bi_La(+2)", "charge": 2, "series": ["Core-level shifts of Bi in hexagonal La₂O₃", "Core-level shifts of the host's atoms around a guest on a site of La in hexagonal La₂O₃"], "method": "Every value is calculated by DFT, and not measured, in the plane-wave PAW program VASP 6.6.1. The cell has 120 sites, on a lattice from r²SCAN in our DFT code, with one mean-value k-point, a cutoff of 410 eV and the PAW files Bi_d, La and O. The start is the lowest state of this charge in an earlier search of many sites, shapes and spins, in r²SCAN and HSE06. Its relaxation is in the meta-GGA r²SCAN, as a closed shell. That state's bonds, charges and core levels are used to choose at most three atoms, within 5.5 Å of the defect. On that structure, r²SCAN, the screened hybrid HSE06 and the GGA PBEsol give each one's binding energy as the difference of two total energies (ΔSCF), without and with a whole core hole. Its electron leaves the cell, the valence electrons relax, and the atoms and the other core electrons are held. The hole has no spin, and there is no spin–orbit coupling. Such an energy holds a constant of the PAW file, so only its shift is given, from a reference in the same supercell. Our own code aligns each cell with the perfect one by its far atoms' core levels, and takes out the potential of a charged defect's images, as Kumagai and Oba's point charges (Phys. Rev. B 89, 195205) in the crystal's calculated static permittivity. Bader charges are from critic2, with the smooth valence density summed in the whole density's basins, so they can differ from all-electron ones. The warm-ups start from neutral atoms' density, which in a charged cell draws a harmless warning from VASP's mixer (BRMIX).", "definitions": "A positive shift is to a higher binding energy. It's that between two peaks of one sample, with one Fermi level, in the limit of few defects. A defect that moves the Fermi level also moves all the peaks together, which isn't counted. A charged defect's own potential is counted, with no screening by free carriers or by a nearby defect of the other sign. The initial-state part is from the Kohn–Sham core level in the ground state, and the screening part is the rest, which is negative where the electrons screen the hole better than at the reference. The final state is the one that an SCF with a closed shell reached, and there are no satellites, widths or intensities. Few atoms lie beside a dilute defect, so a shift doesn't show that its peak could be seen. A small v is a vacancy.", "lab_check": "This method missed its lab check, whose mark was a mean miss of 25%. On 36 shifts of a host's atom with one or two known bonds changed, r²SCAN's mean miss was 0.63 eV, or 56% of the measured shifts' mean size (59% in HSE06 and 52% in PBEsol). Of the 34 that were measured at 0.3 eV or more, it gave 33 the right sign and 1 almost no shift, but it gave the smaller shift of Si–H in silicon the wrong sign. All are lines of O, C, Si, Ge or As, so no metal's line was checked, and none was measured at a lone defect in a bulk crystal. They are of the same bond at a surface, at an interface or in a film, where its strain, screening and charge differ. Our shift was too large in 13 of the 14 where our defect was charged (mostly O–H), and too small in 15 of the 22 where it was neutral. On 6 shifts between two forms of a guest, mostly in heavily doped or implanted samples, r²SCAN's mean miss was 2.55 eV (89%), with every sign right. Most of that miss is from two shifts in SiO₂ between forms of opposite charge, which it made about 2.5 times too large.", "known_error": "In our tests in r²SCAN, a cell about twice as large moved 35 shifts at 16 charged defects by a mean 0.02 eV (1.5% of their mean size) and at most 0.08, and 12 shifts at 6 neutral ones by a mean 0.04 eV (6%) and at most 0.15, at a deep defect in silicon. A cutoff of 600 eV with harder PAW files for the light elements moved 20 shifts by a mean 0.01 eV (0.7%). Like atoms' core levels in the perfect cells differ by up to 0.04 eV, and mostly by under 0.01, so a shift of under 0.1 eV means little. Searching 47 defects again, with three times the random moves, found a state that was over 0.1 eV lower at 5 of their 154 stable charges (3%), all in oxides.", "notes": ["Bi's PAW file holds its 5s and 5p shells frozen. It wasn't tested, but in our tests on gas molecules such files made W's and Pt's 4f shifts 31 and 4% larger than all-electron ΔSCF's in PySCF."], "lines": [{"line": "Bi 4f", "atom": "Bi2", "which": "the defect's own Bi", "neighbours_in_r²SCAN": "6 O at 2.12 to 2.21 Å", "Bader_charge_in_r²SCAN_e": 2.43, "against": "the line of Bi_La(0) in the same crystal", "note": "With the hole the lowest empty level lies only 0.17 eV in PBEsol above the highest filled one, at this k-point. So some charge may have fallen towards that hole, or another final state may lie close by, and this shift is less sure.", "shift_eV": {"r²SCAN": 0.39, "HSE06": 0.45, "PBEsol": 0.37}, "agreement_between_methods": "The three methods agree on the sign. They span 0.08 eV, or 20% of their mean size.", "parts_in_r²SCAN_eV": {"initial_state": 0.47, "screening": -0.08}, "alignment_and_images_included_in_r²SCAN_eV": 0.19, "reference_sites_in_r²SCAN": [{"neighbours": "4 O at 2.20 to 2.26 Å", "Bader_charge_e": 1.81}]}, {"line": "O 1s", "atom": "O7", "which": "the O whose bonds the defect changes most, or one of several such, which is on or near a site of its own, 2.2 Å from the nearest part of the defect", "neighbours_in_r²SCAN": "1 Bi at 2.21 Å and 5 La at 2.65 to 3.25 Å", "Bader_charge_in_r²SCAN_e": -1.29, "against": "the line of O on the same kind of site in the perfect crystal", "shift_eV": {"r²SCAN": 0.91, "HSE06": 0.95, "PBEsol": 0.83}, "shift_from_the_mean_line_of_all_its_sites_eV": {"r²SCAN": 0.65, "HSE06": 0.69, "PBEsol": 0.57}, "agreement_between_methods": "The three methods agree on the sign. They span 0.12 eV, or 13% of their mean size.", "parts_in_r²SCAN_eV": {"initial_state": 1.1, "screening": -0.19}, "alignment_and_images_included_in_r²SCAN_eV": 0.17, "reference_sites_in_r²SCAN": [{"is_this_atom's": true, "share": 0.33, "neighbours": "6 La at 2.73 Å", "Bader_charge_e": -1.44, "shift_from_the_mean_eV": -0.26}, {"share": 0.67, "neighbours": "4 La at 2.37 to 2.45 Å", "Bader_charge_e": -1.36, "shift_from_the_mean_eV": 0.13}]}], "structure_in_r²SCAN": {"shape": "One O lies between the sites, with 4 La at 2.30 to 2.61 Å and 3 O at 2.84 to 2.88 Å. One Bi lies on a 7-fold site of La, with 6 O at 2.12 to 2.21 Å. A 4-fold site of O is empty, 1.02 Å from the O and 2.67 Å from the Bi. Those two atoms are 3.69 Å apart. The empty site of O is of kind 2 of 2, which has 4 La at 2.37 to 2.45 Å in the perfect crystal.", "largest_force_eV_per_Å": 0.03, "triplet_above_the_closed_shell_at_this_structure_and_k_point_eV": 2.17, "nearest_and_most_shifted_atoms": {"columns": "atom, x, y and z (Å from the defect's middle), Bader charge (e), and initial-state shift (eV; Bi 4f, La 3d and O 1s) from its own site in the perfect crystal, or for one of the defect's own atoms from its reference", "rows": ["O1 0.001 -0.001 -1.571 -1.35 -0.10", "Bi2 0.000 0.006 2.122 +2.43 +0.47", "O3 1.613 0.930 1.094 -1.26 +0.97", "O4 -1.613 0.931 1.093 -1.26 +0.97", "O5 0.000 -1.865 1.114 -1.26 +0.97", "O6 0.000 1.869 3.299 -1.29 +1.09", "O7 -1.609 -0.910 3.321 -1.29 +1.10", "O8 1.609 -0.910 3.321 -1.30 +1.09", "La9 0.002 -2.286 -1.320 +2.10 +0.20", "La10 2.002 1.131 -1.332 +2.10 +0.19", "La11 -2.003 1.129 -1.333 +2.10 +0.21", "La12 0.001 0.099 -4.174 +2.10 +0.15", "O13 0.001 2.559 -2.809 -1.41 +0.03", "O14 2.278 -1.279 -2.773 -1.41 +0.03", "O15 -2.280 -1.277 -2.773 -1.41 +0.03", "O16 0.001 0.048 5.723 -1.35 +0.03", "La17 -1.963 3.350 1.871 +2.10 +0.41", "La18 1.963 3.351 1.871 +2.10 +0.41"]}, "references": {"Bi_La(0)": "One Bi lies on a 7-fold site of La, with 4 O at 2.20 to 2.26 Å."}, "primitive_cell_Å": ["3.9352 0.0000 0.0000", "-1.9676 3.4080 0.0000", "0.0000 0.0000 6.1270"], "supercell_matrix": [[2, 4, 0], [2, -2, 0], [-1, -2, -2]], "nearest_image_Å": 13.6}, "run_times": ["r²SCAN relaxation in VASP, with core levels and a triplet's single point, 2 runs (120 atoms): 2,751 to 4,026 s each on 16 vCPUs (Intel Xeon).", "r²SCAN relaxation of the perfect cell in VASP, with core levels (120 atoms): 1,021 s on 16 vCPUs (AMD EPYC).", "r²SCAN single point in VASP, and its Bader charges in critic2, 2 runs (120 atoms): 481 to 2,762 s each on 16 vCPUs (AMD EPYC).", "r²SCAN single point in VASP, for Bader charges, with no result: 2,562 s on 16 vCPUs (AMD EPYC).", "r²SCAN single point in VASP, and its Bader charges in critic2 (120 atoms): 272 s on 32 vCPUs (Intel Xeon).", "r²SCAN single points without a core hole and with each, in VASP, from a semilocal warm-up, 3 runs (120 atoms): 1,639 to 2,889 s each on 16 vCPUs (AMD EPYC).", "HSE06 single point without a core hole, in VASP, from a semilocal warm-up, 3 runs (120 atoms): 1,288 to 1,659 s each on 16 vCPUs (AMD EPYC, Intel Xeon).", "HSE06 single point with a core hole, in VASP, from a semilocal warm-up, 5 runs (120 atoms): 1,027 to 2,444 s each on 16 vCPUs (AMD EPYC, Intel Xeon).", "PBEsol single points without a core hole and with each, in VASP, from a semilocal warm-up, 3 runs (120 atoms): 366 to 1,007 s each on 16 vCPUs (AMD EPYC, Intel Xeon).", "PBEsol single point without a core hole, in VASP, from a semilocal warm-up (120 atoms): 292 s on 16 vCPUs (AMD EPYC)."]}